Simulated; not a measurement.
{"formula": "BaSr2In3", "space_group": "P4/mmm", "property": "orbital make-up of the electronic states", "method": {"name": "r²SCAN, with Löwdin's projections of the states", "program": "our DFT code", "known_error": "In our tests on 61 crystals, our DFT code and VASP agreed within 0.05 eV on a centre and 1 point on a share nine times in ten, but another choice of orbitals often changes a share by 10 to 60% of itself, and typically moves a centre by 0.1 eV, or by 0.3 for an early metal's d and 0.7 for a metal's p."}, "notes": ["Our DFT code projects the states on free atoms' orbitals, made orthogonal by Löwdin's method, and our own script averages over energy, so counts and shares are approximate.", "A shell's centre is the mean energy of the middle 80% of its filled states, over all its element's atoms, and its marks are the means around their 10% and 90% points. Its count includes its share of the bonds, so a formally empty shell has one too.", "Energies are from the Fermi level, and states are counted down to −17 eV. A shell may have gaps between its marks, so its centre is a mean and needn't be a level. Weight in a distant band can pull a mark far out, and the centre too.", "Densities of states are of both spins, and are converged to about 5%, except beside narrow peaks and in dips. Those at the Fermi level are averaged over about 0.1 eV, so beside a steep edge they take in its tail.", "The rest of the states lies in shells that aren't named, such as most elements' outer s, or in no orbital, as between the atoms. Most metals' empty p shells aren't projected on, so their neighbours' counts and shares take in part of that weight.", "The empty d shells of Ba and Sr are projected on for the shares, and not for the counts.", "The d shells of Ba and Sr are wide enough to take in part of the neighbours' states, so their weight at the Fermi level can be too high.", "These states are calculated without spin–orbit coupling, which would split Ba 5p and In 5p."], "values": {"filled_shells": {"Ba 5p": {"electrons_per_atom": 6.0, "centre_eV": -14.05, "lower_mark_eV": -14.4, "upper_mark_eV": -13.8}, "In 5s": {"electrons_per_atom": 1.6, "centre_eV": -5.1, "lower_mark_eV": -6.0, "upper_mark_eV": -3.2}, "In 5p": {"electrons_per_atom": 2.6, "centre_eV": -1.13, "lower_mark_eV": -3.4, "upper_mark_eV": -0.3}}, "states_at_the_fermi_level_per_eV_per_atom": 0.6, "mean_states_per_eV_per_atom_in_ranges_from_the_fermi_level": {"−1.5 to 0 eV": 0.78, "−0.3 to 0 eV": 0.62, "0 to 0.3 eV": 0.59, "0 to 1.5 eV": 0.56}, "shares_at_the_fermi_level_percent": {"In 5p": 57, "Sr 4d": 22, "Ba 5d": 13, "In 5s": 4, "the rest": 4}, "states_at_the_fermi_level_per_eV_per_atom_of_its_element": {"Ba 5d": 0.48, "Sr 4d": 0.4, "In 5s": 0.043, "In 5p": 0.68}}, "structure": {"cell": {"a": 4.121, "c": 12.401}, "sites": [["Ba", "1a", 0, 0, 0], ["Sr", "2g", 0, 0, 0.3393], ["In", "1d", 0.5, 0.5, 0.5], ["In", "2h", 0.5, 0.5, 0.1824]], "relaxed_in": "r²SCAN", "starting_structure": "a calculated one from the Alexandria database"}, "ground_state": {"method": "r²SCAN", "program": "our DFT code", "energy_above_hull_meV_per_atom": 37, "magnetic_order": "none"}, "notes_on_the_results": {"notes": ["Within 1.5 eV of the Fermi level the density of states, per eV and atom and averaged over about 0.1 eV, is highest (1.08) at −1.15 eV. It stays above half of that from −1.63 to +0.38 eV, which reaches beyond those 1.5 eV. Within 1.5 eV of the Fermi level it is lowest (0.48) at +0.50 eV."]}, "run_times": {"this_property": ["Our DFT code, r²SCAN single point with density of states, 2 runs (6 atoms, 243 k-points, 1,536-point k-mesh for the density of states): 42 to 50 s each on 4 vCPUs (AMD EPYC).", "Of these, the runs added for the analysis of the shells (methods run: r²SCAN) used 2.8 vCPU-minutes.", "Of these, the runs added for the analysis of the Fermi level (methods run: r²SCAN) used 3.3 vCPU-minutes.", "A calculation may also rest on runs that weren't added for it."]}}